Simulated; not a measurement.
{"title": "Zn(C₂H₅)₂(g) → ZnC₂H₅* + C₂H₅*, at two bonded surface atoms (bare Ga and bare As) on GaAs(111)A-2×2", "sort": "dissociative adsorption", "process": "epitaxy on GaAs from the vapour, or its doping, pretreatment or contamination", "equation": "Zn(C₂H₅)₂(g) → ZnC₂H₅* + C₂H₅*", "surface": "GaAs(111)A-2×2: one Ga vacancy in each 2×2 unit. It is clean. The site is two bonded surface atoms (Ga and As), which are bare. In the equation, * marks a group on the surface.", "molecules": ["diethylzinc"], "series": [{"series": "dissociative adsorption, as the face changes (reaction: Zn(C₂H₅)₂(g) → ZnC₂H₅* + C₂H₅*; crystal: GaAs; cover of the other sites: none)", "what_changes": "the face", "here": "(111)A-2×2, at two bonded surface atoms (bare Ga and bare As)"}, {"series": "dissociative adsorption, as the reaction changes (crystal: GaAs; face: (111)A-2×2; cover of the other sites: none; at two bonded surface atoms (bare Ga and bare As))", "what_changes": "the reaction", "here": "Zn(C₂H₅)₂(g) → ZnC₂H₅* + C₂H₅*"}, {"series": "dissociative adsorption, as the crystal changes (reaction: Zn(C₂H₅)₂(g) → ZnC₂H₅* + C₂H₅*; face: (111)A-2×2; cover of the other sites: none; site: two bonded surface atoms)", "what_changes": "the crystal", "here": "GaAs, at two bonded surface atoms (bare Ga and bare As)"}], "method": {"slab": "The slab has 8 atomic layers, and was built at the bulk's r²SCAN+rVV10 lattice constants. Its lowest two layers are held, as is the underside's ending of H on three dangling bonds in four. The top's reconstruction and cover were chosen, and weren't tested against others. For this record DFT relaxed all but the 33 held atoms of the slab's 102 (Ga₄₅As₄₈H₉), in a periodic cell of 13.83 by 13.83 Å at 60° (1.66 nm²) that is 30 Å high.", "dft": "Plane-wave PAW DFT in our DFT code, with a cutoff of 510 eV (around which the plane waves fade out), a 2×2 mesh of k-points shifted from Γ by 0.5 and 0.5 of a step, Gaussian smearing of 0.02 eV and a dipole correction. Each gas is one molecule in a box, at the same cutoff. Structures were converged on r²SCAN+rVV10's own forces, to 0.03 eV/Å unless a doubt says otherwise, by our optimiser, in which a learned potential only chooses the next point. Each energy is then a single point with a search for lower electronic states, magnetic ones included. The values in HSE06-D3(BJ), rev-vdW-DF2, RPBE and ωB97M-V are such single points on r²SCAN+rVV10's structures, and not those methods' own minima or saddles. RPBE has no dispersion term, so can put a state that dispersion binds, as it does a large adsorbed molecule, far too high.", "search": "Paths were searched with the potential PET-MAD (PET-MAD-S 1.6, learned from r²SCAN without spin), with D3(BJ) added. From 2 choices of reacting atoms it relaxed 112 poses with the bonds half made, tried to climb from 17 of them to saddles, and drove the bonds from 10 other starts, and found 21 paths, repeats included. The choices were of these sorts: ZnC₂H₅ goes to the Ga atom and C₂H₅ to the As atom; ZnC₂H₅ goes to the As atom and C₂H₅ to the Ga atom. 4 of the lowest paths were then tried in DFT. The record gives one that runs downhill from the gas if there is one, and otherwise the lowest, preferring those without side reactions. A lower path, or another reaction altogether, may exist. Any barrier between the gas and the path's start wasn't searched for in DFT.", "warnings": "The optimiser's points go through the program's interface for dynamics, which can warn of a trajectory's energy whenever the search jumps to an unrelated structure. A real change of electronic state at a given structure shows against its single point, and is then listed as a doubt."}, "known_errors": ["This sort of step missed our check against measurements. Against 3 measured activation energies of hydrides' and HCl's sticking on Si(001) and Ge(001), with zero-point terms added and the lowest of our mechanisms for each, r²SCAN+rVV10 was off by 0.33 eV on average (98% of their mean size), and too low in each. On the same structures the error was 0.26 eV (77%) in HSE06-D3(BJ), 0.21 eV (62%) in rev-vdW-DF2, 0.19 eV (57%) in RPBE. An apparent activation energy of sticking is only a rough measure of the saddle's energy from the gas.", "In 94 random steps of this kind, a second search with two to four times the tries found a path more than 0.1 eV lower, or one with no barrier, in 6, where barriers averaged 1.0 eV. Six slower ones hadn't ended, and neither search can find a mechanism that wasn't among its routes.", "On our structures, mostly of non-metals, VASP's single points repeated 133 of r²SCAN+rVV10's barriers to 0.008 eV on average (1% of their mean size), and 159 reaction energies to 0.012 eV (1%). A finer k-mesh moved such values by under 0.01 eV on average (under 1%), and by 0.17 eV at most.", "Energies are electronic ones, extrapolated to no smearing, with no zero-point, thermal or entropy terms and no spin–orbit coupling. They hold for this slab and coverage, and the slab's size wasn't varied for this case."], "reacting_bonds": {"site_and_mechanism": "ZnC₂H₅ goes to the As atom and C₂H₅ to the Ga atom", "bonds_to_form": ["Zn103–As13", "C104–Ga4"], "bonds_to_break": ["Zn103–C104"]}, "outcome": "No barrier was found along this path. DFT followed it downhill to the reacted state. It starts 0.32 eV below the reactants apart, with the gas's nearest atom 3.5 Å from one of the surface's. The gas can also stay whole, as the adsorbed complex, and the barrier from that is unknown.", "values": [{"quantity": "barrier from the path's start to its end", "definition": "No saddle was found, in r²SCAN+rVV10. The other methods didn't test that.", "eV": {"r²SCAN+rVV10": 0.0}}, {"quantity": "adsorption energy", "definition": "The energy of the adsorbed complex less that of the reactants apart. It's negative where the gas binds, before it reacts. Only places near the reacting sites were searched.", "eV": {"r²SCAN+rVV10": -0.64, "HSE06-D3(BJ)": -0.79, "rev-vdW-DF2": -0.49, "RPBE": 0.35, "ωB97M-V": -0.68}, "agreement": "The slab's 4 methods with dispersion agree on the sign, and span 0.30 eV, or 47% of r²SCAN+rVV10's value. RPBE, without dispersion, has the opposite sign to r²SCAN+rVV10."}, {"quantity": "reaction energy", "definition": "The energy of the path's end less that of the reactants apart. It's negative where the step releases energy. The product is the minimum in which this path ends, and may not be the lowest.", "eV": {"r²SCAN+rVV10": -2.0, "HSE06-D3(BJ)": -2.19, "rev-vdW-DF2": -1.46, "RPBE": -0.55, "ωB97M-V": -1.9}, "agreement": "The slab's 4 methods with dispersion agree on the sign, and span 0.73 eV, or 36% of r²SCAN+rVV10's value. RPBE, without dispersion, has the same sign as r²SCAN+rVV10."}], "states": {"about": "All of these are r²SCAN+rVV10's, unless a key names another method. An atom's number is its place in the cell, and a bonded neighbour is any atom within about 1.3 times the sum of the covalent radii, which at a saddle can be a mere contact. Energies count from the surface before the step, with any arriving gas far away. A slab's gap and edges are those of the whole thin slab at its k-points, surface states and underside included, so they aren't the material's own. Those points omit Γ, so they can overstate even the slab's gap, and serve only to compare states. Where a molecule has no bound empty level, its LUMO is a state of its box. The dipole is the whole cell's, and is positive where its positive end is on top.", "in_order": [{"state": "the surface before the step", "is": "a minimum", "bonded_neighbours_Å": {"Ga4": "As13 2.40, As17 2.40, As14 2.49", "As13": "Ga4 2.40, Ga3 2.40, Ga25 2.50"}, "bader_charges_e": {"Ga4": 0.63, "As13": -0.56}, "gap_eV": {"r²SCAN+rVV10": 1.33, "HSE06-D3(BJ)": 1.68}, "band_edges_from_the_vacuum_eV": {"r²SCAN+rVV10": {"highest_filled": -4.57, "lowest_empty": -3.23}, "HSE06-D3(BJ)": {"highest_filled": -4.68, "lowest_empty": -2.99}}, "dipole_e_Å": 0.04}, {"state": "the arriving gas", "is": "a molecule of ZnC₄H₁₀", "lengths_Å": {"Zn103–C104": 1.93}, "bonded_neighbours_Å": {"Zn103": "C111 1.93, C104 1.93", "C104": "H110 1.10, H109 1.10, C105 1.53, Zn103 1.93"}, "bader_charges_e": {"Zn103": 0.78, "C104": -0.31}, "homo_lumo_gap_eV": {"r²SCAN+rVV10": 5.11, "HSE06-D3(BJ)": 5.47}}, {"state": "the adsorbed complex", "is": "a minimum off the path, the lowest that was found with the gas whole, which may lie at another site", "energy_eV": -0.64, "lengths_Å": {"Zn103–C104": 1.94, "Zn103–As11": 3.07, "H115–Ga9": 2.44}, "bonded_neighbours_Å": {"Ga9": "As20 2.40, As11 2.41, As19 2.48", "As11": "Ga2 2.40, Ga9 2.41, Ga23 2.51", "Zn103": "C104 1.94, C111 1.95", "C104": "H109 1.10, H110 1.10, C105 1.53, Zn103 1.94", "H115": "C112 1.10"}, "bader_charges_e": {"Ga9": 0.66, "As11": -0.6, "Zn103": 0.78, "C104": -0.3, "H115": -0.07, "sum over the atoms from the gas": -0.07}, "gap_eV": {"r²SCAN+rVV10": 1.33, "HSE06-D3(BJ)": 1.69}, "dipole_e_Å": 0.02}, {"state": "the path's start", "is": "no minimum, but the point from which DFT's free relaxation began, as the potential's search placed it", "energy_eV": -0.32, "lengths_Å": {"Zn103–As13": 4.18, "C104–Ga4": 4.19, "Zn103–C104": 1.94}}, {"state": "the path's end", "is": "a minimum", "energy_eV": -2.0, "lengths_Å": {"Zn103–As13": 2.46, "C104–Ga4": 1.99, "Zn103–C104": 4.25}, "bonded_neighbours_Å": {"Ga4": "C104 1.99, As17 2.45, As13 2.46, As14 2.55", "As13": "Ga3 2.37, Ga25 2.44, Ga4 2.46, Zn103 2.46", "Zn103": "C111 1.98, As13 2.46, As21 2.52, As11 2.54", "C104": "H109 1.09, H110 1.10, C105 1.53, Ga4 1.99"}, "bader_charges_e": {"Ga4": 0.9, "As13": -0.75, "Zn103": 0.69, "C104": -0.33, "sum over the atoms from the gas": -0.08}, "gap_eV": {"r²SCAN+rVV10": 1.32, "HSE06-D3(BJ)": 1.69}, "dipole_e_Å": -0.14, "other_bonds_since_the_reactants": "As11–Zn103 and As21–Zn103 formed"}]}, "structures": {"about": "Positions in Å of the reacting groups and the atoms that hold them, with the vacuum along +z. The slab is periodic in its plane, so two bonded atoms may be printed a cell apart. The minima and saddles are r²SCAN+rVV10's.", "the path's start": "Ga3 12.59 2.16 17.46; Ga4 9.40 4.00 17.48; As11 7.21 0.01 17.43; As13 10.23 1.75 17.44; As14 6.92 4.00 17.31; As17 10.23 6.25 17.43; As21 10.23 -1.74 17.42; Ga25 10.36 1.98 14.95; Zn103 9.47 2.20 21.53; C104 10.10 4.03 21.61; C105 8.98 5.07 21.80; H106 9.38 6.08 21.97; H107 8.33 5.13 20.93; H108 8.35 4.84 22.66; H109 10.79 4.08 22.46; H110 10.70 4.29 20.73; C111 8.80 0.40 21.64; C112 7.35 0.31 22.14; H113 7.01 -0.72 22.24; H114 7.23 0.78 23.12; H115 6.66 0.81 21.46; H116 8.89 -0.09 20.66; H117 9.45 -0.16 22.32", "the path's end": "Ga3 12.64 2.14 17.49; Ga4 9.35 4.09 18.16; As11 7.05 0.02 17.33; As13 10.27 1.96 17.34; As14 6.95 4.02 17.30; As17 10.22 6.26 17.41; As21 10.30 -1.86 17.34; Ga25 10.36 2.00 14.90; Zn103 9.26 0.08 18.58; C104 9.21 4.03 20.14; C105 8.27 5.09 20.70; H106 8.26 5.09 21.80; H107 8.56 6.10 20.38; H108 7.24 4.93 20.37; H109 8.90 3.03 20.44; H110 10.23 4.17 20.52; C111 9.01 0.02 20.54; C112 7.59 0.37 20.98; H113 7.48 0.38 22.07; H114 7.29 1.36 20.62; H115 6.86 -0.34 20.59; H116 9.28 -0.98 20.90; H117 9.73 0.71 20.99"}, "run_times": ["relaxations with the learned potential PET-MAD and D3(BJ) (102 atoms): 23 s on 8 vCPUs (AMD EPYC).", "search for the step's paths with the learned potential PET-MAD and D3(BJ) (117 atoms): 2,359 s on 16 vCPUs (AMD EPYC).", "r²SCAN+rVV10 relaxation in our DFT code, with the learned potential PET-MAD choosing the steps, 4 runs (102 to 117 atoms): 148 to 746 s each on 16 vCPUs (AMD EPYC, Intel Xeon).", "r²SCAN+rVV10 single point in our DFT code, with a search for lower electronic states, 6 runs (102 to 117 atoms): 306 to 1,071 s each on 16 vCPUs (AMD EPYC, AMD EPYC 9755, Intel Xeon).", "r²SCAN+rVV10 relaxation of a molecule in our DFT code, with the learned potential PET-MAD choosing the steps (15 atoms): 31 s on 8 vCPUs (AMD EPYC).", "r²SCAN+rVV10 single point of a molecule in our DFT code, with a search for lower electronic states (15 atoms): 25 s on 8 vCPUs (AMD EPYC).", "r²SCAN+rVV10 search for saddles and their ends in our DFT code, with the learned potential PET-MAD choosing the steps (117 atoms): 6,612 s on 16 vCPUs (AMD EPYC).", "rev-vdW-DF2 single point of a molecule in our DFT code, with a search for lower electronic states (15 atoms): 20 s on 8 vCPUs (AMD EPYC).", "RPBE single point of a molecule in our DFT code, with a search for lower electronic states (15 atoms): 10 s on 8 vCPUs (AMD EPYC).", "HSE06-D3(BJ) single point of a molecule in our DFT code, with a search for lower electronic states (15 atoms): 30 s on 8 vCPUs (AMD EPYC).", "ωB97M-V single point of a molecule in our DFT code, with a search for lower electronic states (15 atoms): 63 s on 8 vCPUs (AMD EPYC).", "rev-vdW-DF2 single point in our DFT code, with a search for lower electronic states (102 atoms): 386 s on 16 vCPUs (Intel Xeon).", "RPBE single point in our DFT code, with a search for lower electronic states (102 atoms): 469 s on 16 vCPUs (AMD EPYC 9755).", "HSE06-D3(BJ) single point in our DFT code, with a search for lower electronic states (102 atoms): 1,688 s on 32 vCPUs (AMD EPYC 9755).", "ωB97M-V single point in our DFT code, with a search for lower electronic states (102 atoms): 7,367 s on 32 vCPUs (AMD EPYC 9755).", "rev-vdW-DF2 single points on 2 structures in our DFT code, with a search for lower electronic states (117 atoms): 719 s on 16 vCPUs (Intel Xeon).", "RPBE single points on 2 structures in our DFT code, with a search for lower electronic states (117 atoms): 950 s on 16 vCPUs (Intel Xeon).", "HSE06-D3(BJ) single points on 2 structures in our DFT code, with a search for lower electronic states (117 atoms): 79 s on one H100.", "ωB97M-V single points on 2 structures in our DFT code, with a search for lower electronic states (117 atoms): 252 s on one H100.", "r²SCAN+rVV10 force constants by finite differences in our DFT code, 3 runs (102 to 117 atoms): 2,352 to 4,525 s each on 16 vCPUs (AMD EPYC, AMD EPYC 9755).", "r²SCAN+rVV10 force constants by finite differences in our DFT code (15 atoms): 206 s on 8 vCPUs (AMD EPYC)."]}